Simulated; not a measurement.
{"formula": "Y3PtZn3", "space_group": "Imm2", "property": "relaxed structure and formation energy", "method": {"name": "r²SCAN", "program": "dft", "known_error": "On alloys and other crystals with few anions or none in our tests, it missed measured formation enthalpies by 0.05 eV per atom and volumes by 1.5% on average. Its competing phases and elements may have used any of our builds. Put on one zero, their energies agreed within 0.13 meV per atom in nine of ten, but about one magnetic run in fifty ended in another state."}, "notes": ["The values with spin–orbit coupling rest on a further run, with no atom moved and the spins started along c. All the others leave it out.", "The hull is built from a list of measured and predicted phases of these elements, in the same method. Most of those were relaxed by a learned potential and then loosely by DFT, which in a few left the potential's cell as it was.", "In our tests the cohesive energies of 22 transition metals missed by 0.4 eV per atom on average, and a compound carries its elements' errors in proportion.", "The states at the Fermi level are averaged over about 0.1 eV.", "A label such as Y1 counts that element's sites, in the structure's order.", "The formation energy is relative to hcp Y (ferromagnetic in r²SCAN, unlike the real metal; the moments lower that metal by about 40 meV per Y atom), fcc Pt and hcp Zn.", "Our list of phases has no other structure of this formula, so none was compared."], "caution": "Some of these results are doubtful; see the notes after them.", "values": {"formation_energy_eV_per_atom": -0.636, "energy_above_hull_meV_per_atom": 63, "cohesive_energy_eV_per_atom": 3.84, "band_gap_eV": 0.0, "states_at_fermi_level_per_eV_per_atom": 0.75, "unenhanced_sommerfeld_coefficient_mJ_per_K2_per_mol_of_atoms": 1.77, "density_g_per_cm3": 7.07, "volume_Å3_per_atom": 22.07, "magnetic_order": "ferromagnetic", "kind_of_order_is_decided_in_this_method": false, "net_moment_μB_per_formula_unit": 0.45, "formation_energy_with_spin_orbit_eV_per_atom": -0.632, "band_gap_with_spin_orbit_eV": 0.0, "states_at_fermi_level_with_spin_orbit_per_eV_per_atom": 0.74, "dimensions_of_bonding": 3, "is_polar": true, "nearest_neighbours_Å": {"Pt–Zn": 2.53, "Zn–Zn": 2.57, "Y–Pt": 2.89, "Y–Zn": 2.98}, "neighbours": {"Y1": "2 Pt at 2.89 Å, 5 Zn (4 at 2.98 and 1 at 3.35 Å) and 6 Y (4 at 3.73 and 2 at 3.75 Å)", "Y2": "7 Zn (2 at 2.99, 4 at 3.04 and 1 at 3.14 Å) and 6 Y (4 at 3.73 and 2 at 3.75 Å)", "Y3": "4 Pt at 3.09 Å and 8 Zn (2 at 3.17, 4 at 3.20 and 2 at 3.34 Å)", "Pt": "3 Zn (1 at 2.53 and 2 at 2.61 Å) and 6 Y (2 at 2.89 and 4 at 3.09 Å)", "Zn1": "2 Pt at 2.61 Å (113° apart) and 7 Y (4 at 2.98, 1 at 3.14 and 2 at 3.17 Å)", "Zn2": "2 Zn at 2.57 Å (116° apart) and 7 Y (4 at 3.04, 2 at 3.34 and 1 at 3.35 Å)", "Zn3": "1 Pt at 2.53 Å, 2 Zn at 2.57 Å and 6 Y (2 at 2.99 and 4 at 3.20 Å)"}, "shortest_distances_of_other_pairs_Å": {"Pt–Pt": 3.75}, "lowest_mixture_of_other_formulas": [{"formula": "Y2PtZn", "space_group": "P2_1/m", "share_of_atoms": 0.571, "formation_energy_eV_per_atom": -0.884, "structure_is_from": "Alexandria"}, {"formula": "YZn2", "space_group": "Imma", "share_of_atoms": 0.429, "formation_energy_eV_per_atom": -0.453, "structure_is_by_analogy": true}], "energy_above_that_mixture_meV_per_atom": 63}, "structure": {"cell": {"a": 3.754, "b": 4.362, "c": 18.868}, "sites": [["Y", "2a", 0, 0, 0], ["Y", "2a", 0, 0, 0.3743], ["Y", "2b", 0, 0.5, 0.176], ["Pt", "2b", 0, 0.5, 0.6167], ["Zn", "2a", 0, 0, 0.5409], ["Zn", "2a", 0, 0, 0.8226], ["Zn", "2b", 0, 0.5, 0.7508]], "relaxed_in": "r²SCAN", "before_relaxation": {"source": "a guess, made by putting other elements into a known structure and scaling its cell", "space_group": "Imm2", "cell": {"a": 3.715, "b": 4.457, "c": 18.977}, "sites": [["Y", "2a", 0, 0, 0], ["Y", "2a", 0, 0, 0.3674], ["Y", "2b", 0, 0.5, 0.1718], ["Pt", "2b", 0, 0.5, 0.6083], ["Zn", "2a", 0, 0, 0.5445], ["Zn", "2a", 0, 0, 0.8135], ["Zn", "2b", 0, 0.5, 0.7386]]}}, "notes_on_the_results": {"notes": ["DFT reaches this structure both by itself and after a learned potential has taken the relaxation's first steps. No distortion of lower symmetry was looked for, except any that an order of spins or orbitals brings, so the crystal may be unstable against one.", "The magnetic order is undecided, since a rougher run with opposed spins, which are slight within the atomic spheres, ended near or below parallel spins and wasn't followed up. DFT often gives a metal weak moments that the real one lacks, so this one's may not be real."]}, "run_times": {"relaxation_and_ground_state": ["The learned potential PET-MAD, first guess at the structure, which DFT may not use (7 atoms): 9 s on 4 vCPUs (AMD EPYC).", "r²SCAN single point, 9 runs: from 12 s (7 atoms, 200 k-points, light settings) to 65 s (14 atoms, 96 k-points, spin-polarised, light settings) on 4 vCPUs (AMD EPYC), summing to 4.6 min.", "r²SCAN single point, 4 runs (spin-polarised): from 15 s to 52 s (both of those: 14 atoms, 100 k-points, light settings) on 16 vCPUs (AMD EPYC), summing to 2.0 min.", "r²SCAN relaxation, 2 runs (7 atoms, 240 k-points): 11 s (4 steps) and 25 s (spin-polarised, 5 steps) on 16 vCPUs (AMD EPYC).", "r²SCAN relaxation (7 atoms, 96 k-points, spin-polarised, 5 steps): 61 s on 4 vCPUs (AMD EPYC).", "r²SCAN single point with band energies (7 atoms, 560 k-points, bands at 294 k-points, spin-polarised): 40 s on 16 vCPUs (AMD EPYC).", "r²SCAN single point with density of states (7 atoms, 144 k-points, 1,152-point k-mesh for the density of states, spin-polarised): 17 s on 16 vCPUs (AMD EPYC).", "r²SCAN+SOC single point with density of states (7 atoms, 144 k-points, 1,152-point k-mesh for the density of states): 48 s on 16 vCPUs (AMD EPYC).", "Together these used 93 vCPU-minutes."]}}